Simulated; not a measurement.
{"formula": "Ag2InGa", "space_group": "R-3m", "property": "orbital make-up of the electronic states", "method": {"name": "r²SCAN, with Löwdin's projections of the states", "program": "our DFT code", "known_error": "In our tests on 61 crystals, our DFT code and VASP agreed within 0.05 eV on a centre and 1 point on a share nine times in ten, but another choice of orbitals often changes a share by 10 to 60% of itself, and typically moves a centre by 0.1 eV, or by 0.3 for an early metal's d and 0.7 for a metal's p."}, "notes": ["Our DFT code projects the states on free atoms' orbitals, made orthogonal by Löwdin's method, and our own script averages over energy, so counts and shares are approximate.", "A shell's centre is the mean energy of the middle 80% of its filled states, over all its element's atoms, and its marks are the means around their 10% and 90% points. Its count includes its share of the bonds, so a formally empty shell has one too.", "Energies are from the Fermi level, and states are counted down to −12 eV, or −17 for In 5s, In 5p, Ga 4s and Ga 4p. A shell may have gaps between its marks, so its centre is a mean and needn't be a level. Weight in a distant band can pull a mark far out, and the centre too.", "Densities of states are of both spins, and are converged to about 5%, except beside narrow peaks and in dips. Those at the Fermi level are averaged over about 0.1 eV, so beside a steep edge they take in its tail.", "The rest of the states lies in shells that aren't named, such as most elements' outer s, or in no orbital, as between the atoms. Most metals' empty p shells aren't projected on, so their neighbours' counts and shares take in part of that weight.", "These states are calculated without spin–orbit coupling, which would split In 5p."], "values": {"filled_shells": {"Ag 4d": {"electrons_per_atom": 9.8, "centre_eV": -5.15, "lower_mark_eV": -6.1, "upper_mark_eV": -4.0}, "In 5s": {"electrons_per_atom": 1.2, "centre_eV": -5.48, "lower_mark_eV": -9.3, "upper_mark_eV": -1.0}, "In 5p": {"electrons_per_atom": 2.2, "centre_eV": -3.83, "lower_mark_eV": -8.0, "upper_mark_eV": -0.6}, "Ga 4s": {"electrons_per_atom": 1.4, "centre_eV": -5.91, "lower_mark_eV": -9.3, "upper_mark_eV": -1.2}, "Ga 4p": {"electrons_per_atom": 2.2, "centre_eV": -3.58, "lower_mark_eV": -7.9, "upper_mark_eV": -0.5}}, "states_at_the_fermi_level_per_eV_per_atom": 0.33, "mean_states_per_eV_per_atom_in_ranges_from_the_fermi_level": {"−1.5 to 0 eV": 0.34, "−0.3 to 0 eV": 0.35, "0 to 0.3 eV": 0.33, "0 to 1.5 eV": 0.3}, "shares_at_the_fermi_level_percent": {"Ga 4p": 29, "In 5p": 26, "In 5s": 9, "Ag 4d": 9, "Ga 4s": 9, "the rest": 18}, "states_at_the_fermi_level_per_eV_per_atom_of_its_element": {"Ag 4d": 0.061, "In 5s": 0.13, "In 5p": 0.34, "Ga 4s": 0.12, "Ga 4p": 0.39}}, "structure": {"cell": {"a": 3.106, "c": 27.215}, "sites": [["Ag", "6c", 0, 0, 0.2447], ["In", "3a", 0, 0, 0], ["Ga", "3b", 0, 0, 0.5]], "relaxed_in": "r²SCAN", "starting_structure": "a calculated one from the Alexandria database"}, "ground_state": {"method": "r²SCAN", "program": "our DFT code", "energy_above_hull_meV_per_atom": 90, "magnetic_order": "none"}, "notes_on_the_results": {"notes": ["Within 1.5 eV of the Fermi level the density of states, per eV and atom and averaged over about 0.1 eV, is highest (0.36) at −1.20 eV. Within 1.5 eV of the Fermi level it is lowest (0.26) at +0.90 eV."]}, "run_times": {"this_property": ["Our DFT code, r²SCAN single point with density of states (4 atoms, 13×13×13 k-mesh, 24×24×24 k-mesh for the density of states): 28 s on 16 vCPUs (Intel Xeon)."]}}